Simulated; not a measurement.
{"material": "Cd(0001) on Li₃PO₄(110) (lithiophosphate structure)", "family": "metal films on oxides and halides", "design": {"metal": "Cd(0001)", "substrate": "Li3PO4(110)"}, "interface": "Cd(0001) on Li₃PO₄(110) (lithiophosphate structure)", "metal_structure": "hcp", "model": "A clean film on a clean face, at 0 K. It is strained to a common cell with at least six of its atoms to a layer, and never to a smaller one or a multiple of that, even where the two lattices match, so it usually meets the face at many different sites. The work of adhesion is the work to part them, or twice the metal's surface energy if that is less. The contact angle follows from it by the Young–Dupré equation.", "method": "r²SCAN+rVV10 with PAW at 450 eV, in the DFT code. The learned potential PET-MAD searched for the face's reconstruction and the film's placing, and DFT relaxed the lowest that it found, with the ceramic's lower half held and the film's outer layers rigid. There is no dipole correction. Each material's crystal and surface energy, and an insulator's band edges, were calculated once beforehand, and aren't among this design's timed runs.", "check_against_measurements": {"summary": "The work of adhesion was compared with published wetting, mostly read at second hand (Harding 1970, Ogino 1973, Li 1992, Gladkikh 2015, and others). Nearly all is of liquid drops, whose works were divided by 0.78, the median ratio of the liquids' measured tensions to the calculated surface energies. On 46 pairs, changes were 0.73 J/m² off, against 0.84 for predicting none, but changes of substrate alone were no better than predicting none, and Fe, Co and Ni on silica came out about 1 J/m² too low. So the least change is supported only for a change of metal. A single contact angle, fitted to all pairs, does better, at 0.60. Pairs that reacted in the laboratory were left out, though some are allowed here, such as Ti on MgO. The angle was not scored, and the height and the barrier are unchecked. Three pairs that were found later, on Y₂O₃ and BaTiO₃, were missed by 0.4 to 0.6 J/m², and leave those figures nearly as they are. Only 16 of the listed crystals were compared, so the rest are unchecked, as are films of Sb, Bi and compounds.", "properties": {"work of adhesion": {"bar": "missed, with an error in a change of 0.73 J/m² where at most 0.45 was allowed, and 73% of signs right where 80% were needed", "least_change_taken_as_resolved": "0.8 J/m²"}}, "failed": {"a work of adhesion's change between two substrates": "an error in a change of 0.68 J/m², against a bar of 0.45 and 0.60 for predicting no change"}}, "known_limit": "The work to part is the strained film's, while the metal's surface energy is the unstrained one. The contact angle, the cap on the work of adhesion and any interface energy therefore mix the two, and may be biased where the strain changes the film's area by over 5%, as it does in this cell. The size of that bias wasn't calculated.", "work_of_adhesion_J_per_m2": 0.31, "work_to_part_J_per_m2": 0.31, "work_to_part_before_sides_relax_J_per_m2": 0.34, "work_to_part_by_PET_MAD_J_per_m2": 0.09, "given_back_as_sides_relax_J_per_m2": {"film": 0.02, "ceramic": 0.01}, "contact_angle_degrees": 109, "metal_surface_energy_J_per_m2": 0.46, "ceramic_surface_energy_mean_of_both_faces_J_per_m2": 0.68, "first_layer_above_highest_ceramic_atom_angstrom": 2.8, "first_layer_to_nearest_ceramic_atom": {"Cd–Li": {"least_angstrom": 3.1, "mean_angstrom": 3.54, "film_atoms": 14, "film_atoms_near_the_least": 7, "near_means_within_angstrom": 0.35}, "Cd–O": {"least_angstrom": 2.58, "mean_angstrom": 3.59, "film_atoms": 14, "film_atoms_near_the_least": 2, "near_means_within_angstrom": 0.35}, "Cd–P": {"least_angstrom": 3.53, "mean_angstrom": 4.6, "film_atoms": 14, "film_atoms_near_the_least": 1, "near_means_within_angstrom": 0.35}}, "in_the_top_angstrom_of_a_cell_of_the_bare_face": "3 Li and 3 O", "area_angstrom2": 115.2, "film_principal_strains": [0.0615, 0.0157], "angle_as_laid_between_film_shortest_in_plane_bond_and_face_shortest_repeat_degrees": 10.4, "k_mesh": [3, 2, 1], "electron_barrier_with_HSE06_edges_eV": 4.66, "ceramic_HSE06_gap_on_its_mesh_eV": 8.09, "barrier_range_over_the_middle_atoms_eV": 0.17, "barrier_definition": "The bulk's HSE06 conduction edge, lined up on the electrostatic potential at the slab's middle atoms, less the slab's r²SCAN+rVV10 Fermi level. The range is the span of those atoms' line-ups. That span is between single sites of a thin, relaxed slab, and isn't the mean's error. In 173 test designs the innermost atoms alone moved the mean by at most about 0.25 eV.", "bulk_HSE06_and_r2SCAN_edges_seconds_on_16_CPUs": 37, "crystals": ["Li₃PO₄ is indexed in Pmn21, with a = 6.056 Å, b = 5.193 Å, c = 4.814 Å, as DFT relaxed it. It started from the Crystallography Open Database's entry 9012500, which PET-MAD relaxed first."], "structure_relaxed_by_PET_MAD": {"cell_angstrom": [[-7.978, 0.0, 0.0], [0.0, -14.442, 0.0], [0.0, 0.0, 32.838]], "elements": ["Li", "Li", "Li", "O", "O", "O", "Li", "Li", "Li", "O", "O", "O", "Li", "Li", "Li", "O", "O", "O", "P", "P", "P", "O", "O", "O", "O", "O", "O", "P", "P", "P", "O", "O", "O", "Li", "Li", "Li", "O", "O", "O", "Li", "Li", "Li", "O", "O", "O", "Li", "Li", "Li", "Li", "Li", "Li", "O", "O", "O", "Li", "Li", "Li", "O", "O", "O", "Li", "Li", "Li", "O", "O", "O", "P", "P", "P", "O", "O", "O", "O", "O", "O", "P", "P", "P", "O", "O", "O", "Li", "Li", "Li", "O", "O", "O", "Li", "Li", "Li", "O", "O", "O", "Li", "Li", "Li", "Li", "Li", "Li", "O", "O", "O", "Li", "Li", "Li", "O", "O", "O", "Li", "Li", "Li", "O", "O", "O", "P", "P", "P", "O", "O", "O", "O", "O", "O", "P", "P", "P", "O", "O", "O", "Li", "Li", "Li", "O", "O", "O", "Li", "Li", "Li", "O", "O", "O", "Li", "Li", "Li", "Cd", "Cd", "Cd", "Cd", "Cd", "Cd", "Cd", "Cd", "Cd", "Cd", "Cd", "Cd", "Cd", "Cd", "Cd", "Cd", "Cd", "Cd", "Cd", "Cd", "Cd", "Cd", "Cd", "Cd", "Cd", "Cd", "Cd", "Cd", "Cd", "Cd", "Cd", "Cd", "Cd", "Cd", "Cd", "Cd", "Cd", "Cd", "Cd", "Cd", "Cd", "Cd", "Cd", "Cd", "Cd", "Cd", "Cd", "Cd", "Cd", "Cd", "Cd", "Cd", "Cd", "Cd", "Cd", "Cd"], "positions_angstrom": [[-0.429, -7.266, 5.5], [-0.429, -2.452, 5.5], [-0.429, -12.08, 5.5], [-0.697, -9.132, 5.542], [-0.697, -4.318, 5.542], [-0.697, -13.947, 5.542], [-6.888, -4.865, 5.764], [-6.888, -0.051, 5.764], [-6.888, -9.679, 5.764], [-6.638, -6.725, 5.896], [-6.638, -1.911, 5.896], [-6.638, -11.539, 5.896], [-3.347, -7.255, 6.387], [-3.347, -2.441, 6.387], [-3.347, -12.069, 6.387], [-3.081, -9.1, 6.429], [-3.081, -4.286, 6.429], [-3.081, -13.914, 6.429], [-1.663, -4.824, 6.629], [-1.663, -0.01, 6.629], [-1.663, -9.638, 6.629], [-1.699, -6.38, 6.589], [-1.699, -1.566, 6.589], [-1.699, -11.194, 6.589], [-6.134, -8.795, 7.226], [-6.134, -3.981, 7.226], [-6.134, -13.609, 7.226], [-6.155, -7.252, 7.259], [-6.155, -2.438, 7.259], [-6.155, -12.066, 7.259], [-4.726, -6.739, 7.559], [-4.726, -1.925, 7.559], [-4.726, -11.553, 7.559], [-4.468, -4.806, 7.633], [-4.468, -14.434, 7.633], [-4.468, -9.62, 7.633], [-1.143, -9.196, 8.03], [-1.143, -4.382, 8.03], [-1.143, -14.011, 8.03], [-1.027, -7.213, 8.252], [-1.027, -2.399, 8.252], [-1.027, -12.027, 8.252], [-7.118, -6.779, 8.376], [-7.118, -1.965, 8.376], [-7.118, -11.593, 8.376], [-7.283, -4.808, 8.583], [-7.283, -14.436, 8.583], [-7.283, -9.622, 8.583], [-3.927, -7.223, 9.32], [-3.927, -2.409, 9.32], [-3.927, -12.037, 9.32], [-4.097, -9.18, 9.508], [-4.097, -4.366, 9.508], [-4.097, -13.994, 9.508], [-2.206, -4.82, 9.596], [-2.206, -0.006, 9.596], [-2.206, -9.634, 9.596], [-2.061, -6.758, 9.834], [-2.061, -1.944, 9.834], [-2.061, -11.572, 9.834], [-6.733, -7.229, 10.225], [-6.733, -2.415, 10.225], [-6.733, -12.043, 10.225], [-6.485, -9.16, 10.342], [-6.485, -4.346, 10.342], [-6.485, -13.974, 10.342], [-5.052, -4.86, 10.616], [-5.052, -0.046, 10.616], [-5.052, -9.674, 10.616], [-5.071, -6.403, 10.638], [-5.071, -1.589, 10.638], [-5.071, -11.217, 10.638], [-1.553, -8.81, 11.188], [-1.555, -3.998, 11.188], [-1.552, -13.625, 11.186], [-1.577, -7.27, 11.211], [-1.576, -2.456, 11.21], [-1.575, -12.084, 11.209], [-0.145, -6.752, 11.494], [-0.143, -1.944, 11.492], [-0.143, -11.568, 11.491], [-7.871, -4.821, 11.603], [-7.871, -0.016, 11.594], [-7.871, -9.639, 11.597], [-4.568, -9.169, 12.001], [-4.569, -4.355, 12.001], [-4.568, -13.979, 12.0], [-4.419, -7.23, 12.224], [-4.414, -2.419, 12.222], [-4.415, -12.042, 12.222], [-2.533, -6.782, 12.324], [-2.53, -1.965, 12.323], [-2.529, -11.595, 12.323], [-2.703, -4.824, 12.496], [-2.698, -0.008, 12.499], [-2.697, -9.636, 12.501], [-7.334, -7.218, 13.242], [-7.325, -2.401, 13.246], [-7.324, -12.041, 13.235], [-7.489, -9.187, 13.452], [-7.498, -4.372, 13.473], [-7.487, -14.009, 13.444], [-5.606, -4.812, 13.568], [-5.596, -14.452, 13.564], [-5.597, -9.61, 13.574], [-5.488, -6.802, 13.808], [-5.474, -1.983, 13.795], [-5.483, -11.601, 13.818], [-2.17, -7.222, 14.198], [-2.157, -2.407, 14.192], [-2.14, -12.036, 14.188], [-1.904, -9.163, 14.279], [-1.922, -4.347, 14.271], [-1.903, -13.972, 14.274], [-0.493, -4.853, 14.573], [-0.47, -0.036, 14.564], [-0.47, -9.669, 14.566], [-0.506, -6.396, 14.606], [-0.491, -1.58, 14.606], [-0.476, -11.213, 14.601], [-4.931, -8.796, 15.254], [-4.943, -3.99, 15.23], [-4.912, -13.613, 15.233], [-4.972, -7.242, 15.205], [-4.965, -2.436, 15.193], [-4.933, -12.063, 15.189], [-3.561, -6.699, 15.432], [-3.545, -1.91, 15.42], [-3.525, -11.514, 15.41], [-3.291, -4.85, 15.463], [-3.264, -0.064, 15.47], [-3.261, -9.653, 15.498], [-7.963, -9.145, 15.932], [-8.003, -4.324, 15.95], [-7.954, -13.939, 15.92], [-7.767, -7.287, 16.077], [-7.742, -2.453, 16.093], [-7.738, -12.081, 16.092], [-5.962, -6.731, 16.284], [-5.936, -1.924, 16.276], [-5.883, -11.559, 16.32], [-6.216, -4.851, 16.328], [-6.202, -0.056, 16.327], [-6.195, -9.66, 16.349], [-8.325, -15.926, 19.332], [-5.456, -14.878, 19.355], [-10.639, -13.834, 19.266], [-8.753, -19.031, 18.866], [-5.954, -17.96, 19.288], [-11.107, -16.947, 19.042], [-9.418, -22.108, 19.207], [-6.47, -21.12, 19.035], [-11.614, -20.013, 19.176], [-10.07, -25.244, 19.185], [-7.206, -24.183, 19.366], [-4.292, -23.206, 19.226], [-7.783, -27.294, 19.352], [-4.978, -26.25, 18.677], [-9.484, -17.314, 21.876], [-6.628, -16.27, 21.94], [-11.753, -15.214, 21.926], [-10.028, -20.349, 21.867], [-7.204, -19.35, 21.841], [-4.325, -18.311, 21.909], [-10.631, -23.442, 21.902], [-7.762, -22.385, 21.902], [-4.914, -21.373, 21.836], [-11.23, -26.526, 21.866], [-8.376, -25.504, 21.943], [-5.491, -24.49, 21.91], [-8.922, -14.177, 21.944], [-6.052, -27.538, 21.916], [-8.318, -15.927, 24.552], [-5.469, -14.896, 24.552], [-10.598, -13.864, 24.552], [-8.888, -19.022, 24.552], [-6.039, -17.99, 24.552], [-11.168, -16.959, 24.552], [-9.458, -22.117, 24.552], [-6.609, -21.085, 24.552], [-11.738, -20.054, 24.552], [-10.028, -25.211, 24.552], [-7.179, -24.18, 24.552], [-4.329, -23.148, 24.552], [-7.748, -27.275, 24.552], [-4.899, -26.243, 24.552], [-9.458, -17.303, 27.338], [-6.609, -16.271, 27.338], [-11.738, -15.239, 27.338], [-10.028, -20.397, 27.338], [-7.179, -19.366, 27.338], [-4.329, -18.334, 27.338], [-10.598, -23.492, 27.338], [-7.748, -22.46, 27.338], [-4.899, -21.429, 27.338], [-11.168, -26.587, 27.338], [-8.318, -25.555, 27.338], [-5.469, -24.524, 27.338], [-8.888, -14.208, 27.338], [-6.039, -27.618, 27.338]]}, "structure_relaxed_by_DFT": {"cell_angstrom": [[-7.978, 0.0, 0.0], [0.0, -14.442, 0.0], [0.0, 0.0, 32.838]], "elements": ["Li", "Li", "Li", "O", "O", "O", "Li", "Li", "Li", "O", "O", "O", "Li", "Li", "Li", "O", "O", "O", "P", "P", "P", "O", "O", "O", "O", "O", "O", "P", "P", "P", "O", "O", "O", "Li", "Li", "Li", "O", "O", "O", "Li", "Li", "Li", "O", "O", "O", "Li", "Li", "Li", "Li", "Li", "Li", "O", "O", "O", "Li", "Li", "Li", "O", "O", "O", "Li", "Li", "Li", "O", "O", "O", "P", "P", "P", "O", "O", "O", "O", "O", "O", "P", "P", "P", "O", "O", "O", "Li", "Li", "Li", "O", "O", "O", "Li", "Li", "Li", "O", "O", "O", "Li", "Li", "Li", "Li", "Li", "Li", "O", "O", "O", "Li", "Li", "Li", "O", "O", "O", "Li", "Li", "Li", "O", "O", "O", "P", "P", "P", "O", "O", "O", "O", "O", "O", "P", "P", "P", "O", "O", "O", "Li", "Li", "Li", "O", "O", "O", "Li", "Li", "Li", "O", "O", "O", "Li", "Li", "Li", "Cd", "Cd", "Cd", "Cd", "Cd", "Cd", "Cd", "Cd", "Cd", "Cd", "Cd", "Cd", "Cd", "Cd", "Cd", "Cd", "Cd", "Cd", "Cd", "Cd", "Cd", "Cd", "Cd", "Cd", "Cd", "Cd", "Cd", "Cd", "Cd", "Cd", "Cd", "Cd", "Cd", "Cd", "Cd", "Cd", "Cd", "Cd", "Cd", "Cd", "Cd", "Cd", "Cd", "Cd", "Cd", "Cd", "Cd", "Cd", "Cd", "Cd", "Cd", "Cd", "Cd", "Cd", "Cd", "Cd"], "positions_angstrom": [[-0.429, -7.266, 5.5], [-0.429, -2.452, 5.5], [-0.429, -12.08, 5.5], [-0.697, -9.132, 5.542], [-0.697, -4.318, 5.542], [-0.697, -13.947, 5.542], [-6.888, -4.865, 5.764], [-6.888, -0.051, 5.764], [-6.888, -9.679, 5.764], [-6.638, -6.725, 5.896], [-6.638, -1.911, 5.896], [-6.638, -11.539, 5.896], [-3.347, -7.255, 6.387], [-3.347, -2.441, 6.387], [-3.347, -12.069, 6.387], [-3.081, -9.1, 6.429], [-3.081, -4.286, 6.429], [-3.081, -13.914, 6.429], [-1.663, -4.824, 6.629], [-1.663, -0.01, 6.629], [-1.663, -9.638, 6.629], [-1.699, -6.38, 6.589], [-1.699, -1.566, 6.589], [-1.699, -11.194, 6.589], [-6.134, -8.795, 7.226], [-6.134, -3.981, 7.226], [-6.134, -13.609, 7.226], [-6.155, -7.252, 7.259], [-6.155, -2.438, 7.259], [-6.155, -12.066, 7.259], [-4.726, -6.739, 7.559], [-4.726, -1.925, 7.559], [-4.726, -11.553, 7.559], [-4.468, -4.806, 7.633], [-4.468, -14.434, 7.633], [-4.468, -9.62, 7.633], [-1.143, -9.196, 8.03], [-1.143, -4.382, 8.03], [-1.143, -14.011, 8.03], [-1.027, -7.213, 8.252], [-1.027, -2.399, 8.252], [-1.027, -12.027, 8.252], [-7.118, -6.779, 8.376], [-7.118, -1.965, 8.376], [-7.118, -11.593, 8.376], [-7.283, -4.808, 8.583], [-7.283, -14.436, 8.583], [-7.283, -9.622, 8.583], [-3.927, -7.223, 9.32], [-3.927, -2.409, 9.32], [-3.927, -12.037, 9.32], [-4.097, -9.18, 9.508], [-4.097, -4.366, 9.508], [-4.097, -13.994, 9.508], [-2.206, -4.82, 9.596], [-2.206, -0.006, 9.596], [-2.206, -9.634, 9.596], [-2.061, -6.758, 9.834], [-2.061, -1.944, 9.834], [-2.061, -11.572, 9.834], [-6.733, -7.229, 10.225], [-6.733, -2.415, 10.225], [-6.733, -12.043, 10.225], [-6.485, -9.16, 10.342], [-6.485, -4.346, 10.342], [-6.485, -13.974, 10.342], [-5.052, -4.86, 10.616], [-5.052, -0.046, 10.616], [-5.052, -9.674, 10.616], [-5.071, -6.403, 10.638], [-5.071, -1.589, 10.638], [-5.071, -11.217, 10.638], [-1.553, -8.812, 11.187], [-1.556, -3.998, 11.188], [-1.554, -13.626, 11.186], [-1.576, -7.269, 11.213], [-1.575, -2.456, 11.213], [-1.574, -12.083, 11.212], [-0.144, -6.752, 11.492], [-0.142, -1.942, 11.49], [-0.142, -11.568, 11.49], [-7.871, -4.821, 11.614], [-7.871, -0.013, 11.606], [-7.87, -9.637, 11.608], [-4.566, -9.167, 11.998], [-4.568, -4.353, 11.998], [-4.568, -13.976, 11.997], [-4.421, -7.226, 12.235], [-4.416, -2.416, 12.233], [-4.418, -12.036, 12.237], [-2.531, -6.78, 12.325], [-2.528, -1.962, 12.324], [-2.527, -11.591, 12.325], [-2.701, -4.818, 12.516], [-2.696, -0.003, 12.516], [-2.694, -9.63, 12.519], [-7.329, -7.218, 13.257], [-7.322, -2.405, 13.26], [-7.319, -12.039, 13.252], [-7.483, -9.186, 13.448], [-7.493, -4.375, 13.466], [-7.483, -14.007, 13.444], [-5.597, -4.813, 13.583], [-5.592, -14.449, 13.578], [-5.59, -9.606, 13.589], [-5.48, -6.793, 13.805], [-5.47, -1.974, 13.793], [-5.48, -11.587, 13.826], [-2.166, -7.214, 14.212], [-2.152, -2.4, 14.209], [-2.131, -12.033, 14.201], [-1.892, -9.154, 14.287], [-1.911, -4.338, 14.278], [-1.896, -13.966, 14.278], [-0.481, -4.848, 14.581], [-0.461, -0.028, 14.573], [-0.456, -9.661, 14.575], [-0.499, -6.393, 14.614], [-0.483, -1.573, 14.621], [-0.467, -11.207, 14.613], [-4.913, -8.784, 15.251], [-4.934, -3.979, 15.231], [-4.904, -13.604, 15.231], [-4.965, -7.227, 15.208], [-4.963, -2.423, 15.196], [-4.926, -12.052, 15.198], [-3.553, -6.678, 15.428], [-3.542, -1.893, 15.419], [-3.513, -11.507, 15.404], [-3.272, -4.829, 15.504], [-3.253, -0.05, 15.499], [-3.249, -9.65, 15.512], [-7.94, -9.131, 15.932], [-7.982, -4.316, 15.947], [-7.943, -13.92, 15.921], [-7.77, -7.263, 16.121], [-7.75, -2.444, 16.13], [-7.734, -12.055, 16.134], [-5.953, -6.722, 16.283], [-5.935, -1.912, 16.275], [-5.865, -11.547, 16.333], [-6.196, -4.836, 16.363], [-6.189, -0.034, 16.359], [-6.168, -9.635, 16.385], [-8.312, -15.929, 19.308], [-5.424, -14.892, 19.331], [-10.596, -13.86, 19.188], [-8.805, -19.047, 19.006], [-5.99, -17.963, 19.291], [-11.111, -16.987, 19.132], [-9.406, -22.127, 19.214], [-6.522, -21.12, 19.118], [-11.667, -20.067, 19.189], [-10.048, -25.25, 19.184], [-7.177, -24.211, 19.354], [-4.298, -23.202, 19.216], [-7.736, -27.303, 19.326], [-4.93, -26.263, 18.722], [-9.492, -17.289, 21.891], [-6.63, -16.246, 21.904], [-11.747, -15.202, 21.9], [-10.033, -20.355, 21.858], [-7.214, -19.334, 21.872], [-4.335, -18.311, 21.881], [-10.618, -23.453, 21.865], [-7.761, -22.406, 21.896], [-4.918, -21.382, 21.843], [-11.206, -26.543, 21.839], [-8.35, -25.517, 21.9], [-5.47, -24.5, 21.901], [-8.921, -14.168, 21.886], [-6.036, -27.555, 21.885], [-8.322, -15.919, 24.469], [-5.473, -14.887, 24.469], [-10.601, -13.856, 24.469], [-8.892, -19.014, 24.469], [-6.042, -17.982, 24.469], [-11.171, -16.95, 24.469], [-9.462, -22.108, 24.469], [-6.612, -21.077, 24.469], [-11.741, -20.045, 24.469], [-10.032, -25.203, 24.469], [-7.182, -24.172, 24.469], [-4.333, -23.14, 24.469], [-7.752, -27.266, 24.469], [-4.903, -26.235, 24.469], [-9.462, -17.294, 27.255], [-6.612, -16.263, 27.255], [-11.741, -15.231, 27.255], [-10.031, -20.389, 27.255], [-7.182, -19.358, 27.255], [-4.333, -18.326, 27.255], [-10.601, -23.484, 27.255], [-7.752, -22.452, 27.255], [-4.903, -21.421, 27.255], [-11.171, -26.579, 27.255], [-8.322, -25.547, 27.255], [-5.473, -24.516, 27.255], [-8.892, -14.2, 27.255], [-6.042, -27.61, 27.255]]}, "run_times": ["search of a film's placings with PET-MAD (200 atoms): 98 s on 16 vCPUs (Intel Xeon).", "r²SCAN+rVV10 relaxation of a slab, 5 runs (56 to 200 atoms): 72 to 449 s each on 16 vCPUs (AMD EPYC, Intel Xeon).", "r²SCAN+rVV10 levels of a slab (200 atoms): 203 s on 16 vCPUs (AMD EPYC)."]}